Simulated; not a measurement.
{"reaction": "SiMe3Br → SiMe3 + Br", "what": "Loss of Br from bromotrimethylsilane as a radical, in the gas", "ligands": {"Me": "methyl"}, "about": "Each species is calculated as one uncharged molecule in vacuum, in its lowest form found, whatever its form in a real solid, liquid or vapour. Molecules are chosen to fill series, and some have never been made.", "series": ["Loss of Br from MMe3Br as a radical, in the gas", "Loss of X from SiMe3X as a radical, in the gas", "Loss of Br from SiBrZ3 as a radical, in the gas"], "method": {"program": "The DFT code, in Gaussian basis sets, with all electrons and scalar relativity (X2C).", "structures": "Shapes, conformers and spins were searched with the learned potential OrbMol-v2. The lowest few of each spin were then relaxed in PBE0-D3(BJ), which also gave the harmonic vibrations. That used x2c-TZVPPall on C and H, and the energies' basis on other atoms.", "energies": "Single points on those structures, each with a search for lower electronic states, in x2c-TZVPPall (quadruple zeta from K on) with added diffuse functions, and with no counterpoise correction. Open shells are unrestricted, and so is a singlet where that lowers it. Each species has the spin that is lowest in ωB97M-V, which is the main method. ωB97M(2) is a double hybrid.", "CCSD(T)": "On restricted Hartree–Fock orbitals, in x2c-TZVPPall, plus MP2's change on going to x2c-QZVPPall with added diffuse functions. Hf to Hg instead have cc-pwCVTZ-PP and cc-pwCVQZ-PP, with core potentials. The valence is correlated, with any shells just under it, and the rest is frozen. It isn't extrapolated to a complete basis.", "thermal_terms": "An ideal gas at 1 bar, of rigid rotors with PBE0-D3(BJ)'s unscaled harmonic vibrations. The entropy of modes under about 100 cm⁻¹ is damped by Grimme's formula. Only one conformer counts, so entropies and free energies of floppy molecules are rough. All the methods share these terms, and the spin–orbit shift.", "charges_and_bond_orders": "Intrinsic charges and spin populations come from the DFT code's own form of intrinsic atomic orbitals, and bond orders are Wiberg–Mayer indices in similar orbitals.", "spin_orbit_coupling": "Only degenerate radicals' first-order lowering is counted, from their PBE0 orbitals, or for a free atom from the DFT code's built-in PBE atom."}, "check_against_measurements": "On 36 measured main-group bond enthalpies (nearly all to H, halogens or alkyls, and none of them to Ga or In), ωB97M-V is off by a mean of 10 kJ/mol (3.1%), and passes the marks that were set beforehand. Its changes between like molecules are 18% off, and 40 of the 40 clear ones have the right sign. The other methods' mean errors are PBE0-D3(BJ) 4.7% on 39, r²SCAN-D4 5.4% on 39, ωB97M(2) 3.3%, CCSD(T) 3.3% on 38. Cases that the two ωB97M functionals were probably fitted to don't count for those.", "check_of_the_search": "Of 139 random reactions that were searched again, with 2.5 times the effort and other random starts, 0 of 263 species and 2 of 32 saddles came out over 4 kJ/mol lower. The largest fall in a barrier was 41 kJ/mol (13%). The reaction enthalpies moved by a mean of 0.1 kJ/mol (0.04%). That leaves out 1 whose repeat hadn't ended.", "products_less_reactants": {"enthalpy_at_298_K_kJ_per_mol": {"ωB97M-V": 421.2, "PBE0-D3(BJ)": 411.5, "r²SCAN-D4": 410.6, "ωB97M(2)": 425.1, "CCSD(T)": 419.8}, "agreement": "The 5 values agree on its sign. They span 15 kJ/mol, or 3% of ωB97M-V's.", "its_parts_kJ_per_mol": {"ωB97M-V electronic energy": 440.8, "spin–orbit shift": -15.4, "PBE0-D3(BJ) zero-point energy": -6.6, "heating to 298 K": 2.5}, "PBE0-D3(BJ)_entropy_at_298_K_J_per_mol_K": 138, "ωB97M-V_Gibbs_energy_at_1_bar_kJ_per_mol": {"298 K": 380, "500 K": 352, "700 K": 324}, "D3(BJ)_dispersion's_part_of_PBE0's_value_kJ_per_mol": 8.4}, "the_broken_bond_in_PBE0-D3(BJ)": {"ligand": "Br", "distances_Å": {"Si–Br": 2.248}, "bond_order": 0.88, "relaxed_force_constant_N_per_m": 203, "ligand's_intrinsic_charge_e": -0.33, "ligand's_Bader_charge_e": -0.74, "electronic_energy_to_part_the_unrelaxed_fragments_kJ_per_mol": 431, "their_relaxation_afterwards_kJ_per_mol": {"the rest": -1, "the ligand": 0}}, "ceilings_on_the_rate": {"method": "A rough ceiling, as no path was searched: the equilibrium constant, times the rate at which the two products would rejoin if every collision of hard spheres 5 Å across did so, and at most kT/h. A barrier to rejoining, a change of spin or the need to line up makes the real rate lower, perhaps by powers of ten. It's the forward rate alone, in the high-pressure limit, so a small molecule at a reactor's pressure can be far slower, and a surface far faster. The rates aren't checked against measurements, and an error of 10 kJ/mol changes one 8-fold at 300 °C. The methods share their entropies, whose error can be tenfold too, and isn't in the spread.", "200 °C": {"log10_of_the_rate_per_s": {"ωB97M-V": -29.5, "PBE0-D3(BJ)": -28.4, "r²SCAN-D4": -28.3, "ωB97M(2)": -29.9, "CCSD(T)": -29.3}, "spread_across_methods_in_powers_of_ten": 1.6, "in_ωB97M-V": {"set_by": "the products' parting", "ΔH_kJ_per_mol": 421, "log10_of_the_prefactor_of_exp(−ΔH/RT)_per_s": 17.0}}, "300 °C": {"log10_of_the_rate_per_s": {"ωB97M-V": -21.4, "PBE0-D3(BJ)": -20.5, "r²SCAN-D4": -20.4, "ωB97M(2)": -21.8, "CCSD(T)": -21.3}, "spread_across_methods_in_powers_of_ten": 1.3, "in_ωB97M-V": {"set_by": "the products' parting", "ΔH_kJ_per_mol": 421, "log10_of_the_prefactor_of_exp(−ΔH/RT)_per_s": 17.0}}, "400 °C": {"log10_of_the_rate_per_s": {"ωB97M-V": -15.7, "PBE0-D3(BJ)": -15.0, "r²SCAN-D4": -14.9, "ωB97M(2)": -16.0, "CCSD(T)": -15.6}, "spread_across_methods_in_powers_of_ten": 1.1, "in_ωB97M-V": {"set_by": "the products' parting", "ΔH_kJ_per_mol": 421, "log10_of_the_prefactor_of_exp(−ΔH/RT)_per_s": 16.9}}}, "species": [{"species": "SiMe3Br", "name": "bromotrimethylsilane", "formula": "C3H9BrSi", "spin": "singlet", "starts_relaxed": {"by the learned potential": 16, "by DFT, until clearly higher": 1}, "in_PBE0-D3(BJ)": {"bonds_to_the_centre": [{"ligand": "Me", "count": 3, "distances_Å": {"Si–C": 1.862}, "bond_order": 0.9, "relaxed_force_constant_N_per_m": 294, "ligand's_intrinsic_charge_e": -0.27}, {"ligand": "Br", "count": 1, "distances_Å": {"Si–Br": 2.248}, "bond_order": 0.88, "relaxed_force_constant_N_per_m": 203, "ligand's_intrinsic_charge_e": -0.33}], "angles_degrees": {"Br–Si–C": [107], "C–Si–C": [112]}, "centre's_charge_e": {"intrinsic": 1.15, "Bader": 2.81}, "dipole_moment_D": 2.41, "highest_filled_level_eV": -7.91, "orbital_gap_eV": 7.57, "zero_point_energy_kJ_per_mol": 294.1, "entropy_at_298_K_J_per_mol_K": 373, "strongest_harmonic_infrared_bands_[cm⁻¹,km/mol]": [[383, 46], [634, 24], [769, 31], [865, 320], [1275, 94]], "atoms_Å": "Si 0.000 0.000 0.000; C 0.072 0.176 1.852; H -0.547 -0.579 2.340; H 1.095 0.064 2.215; H -0.292 1.163 2.152; C 1.113 1.228 -0.850; H 0.783 2.248 -0.636; H 1.098 1.083 -1.931; H 2.143 1.123 -0.506; C -1.748 0.108 -0.632; H -2.380 -0.648 -0.161; H -2.170 1.092 -0.411; H -1.783 -0.045 -1.712; Br 0.764 -2.053 -0.504"}}, {"species": "SiMe3", "name": "trimethylsilicon", "formula": "C3H9Si", "spin": "doublet", "⟨S²⟩_in_ωB97M-V": 0.751, "starts_relaxed": {"by the learned potential": 16, "by DFT, until clearly higher": 1}, "in_PBE0-D3(BJ)": {"bonds_to_the_centre": [{"ligand": "Me", "count": 3, "distances_Å": {"Si–C": 1.879}, "bond_order": 0.93, "relaxed_force_constant_N_per_m": 273, "ligand's_intrinsic_charge_e": -0.28}], "angles_degrees": {"C–Si–C": [110]}, "centre's_charge_e": {"intrinsic": 0.85, "Bader": 2.1}, "centre's_intrinsic_spin_population": 0.89, "dipole_moment_D": 0.73, "highest_filled_level_eV": -5.2, "orbital_gap_eV": 3.71, "zero_point_energy_kJ_per_mol": 287.4, "entropy_at_298_K_J_per_mol_K": 337, "strongest_harmonic_infrared_bands_[cm⁻¹,km/mol]": [[725, 30], [860, 192], [1261, 46], [3029, 30], [3112, 22]], "atoms_Å": "Si 0.000 0.000 0.000; C 0.054 0.152 1.872; H -0.564 -0.611 2.349; H 1.072 0.048 2.250; H -0.323 1.133 2.182; C 1.090 1.308 -0.794; H 0.731 2.309 -0.529; H 1.080 1.225 -1.882; H 2.124 1.222 -0.457; C -1.767 0.159 -0.618; H -2.412 -0.603 -0.177; H -2.173 1.140 -0.350; H -1.819 0.059 -1.704"}}, {"species": "Br", "name": "bromine atom", "formula": "Br", "smiles": "[Br]", "spin": "doublet", "⟨S²⟩_in_ωB97M-V": 0.752}], "run_times": ["search over shapes, conformers and spins, with the learned potential OrbMol-v2, 2 runs (13 to 14 atoms): 18 to 33 s each on 4 vCPUs (AMD EPYC).", "PBE0-D3(BJ) relaxations and vibrations, in the DFT code, 3 runs (1 to 14 atoms): 7 to 133 s each on 4 vCPUs (AMD EPYC, Intel Xeon).", "single points in four functionals, with PBE0's charges and bond orders, in the DFT code, 3 runs (1 to 14 atoms): 12 to 109 s each on 4 vCPUs (AMD EPYC, Intel Xeon).", "CCSD(T) in a triple-zeta basis, and MP2 in a quadruple-zeta one, in the DFT code, 2 runs (13 to 14 atoms): 43 to 86 s each on 16 vCPUs (AMD EPYC).", "CCSD(T) in a triple-zeta basis, and MP2 in a quadruple-zeta one, in the DFT code (1 atoms): 4 s on 4 vCPUs (AMD EPYC).", "PBE0-D3(BJ) single points of the two unrelaxed fragments, in the DFT code (13 atoms): 7 s on 4 vCPUs (AMD EPYC)."]}